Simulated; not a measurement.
{"formula": "Mn3FeNi12", "space_group": "P4/mmm", "property": "plasma frequency and Fermi velocity", "method": {"name": "r²SCAN", "program": "The DFT code and BoltzTraP2 26.3.1", "known_error": "In our tests on 28 metals, its plasma frequencies missed the measured ones by 13% in the median and were mostly too high, most of all in the magnets Fe and FeSn, at 1.7 and 2.6 times the measured."}, "notes": ["BoltzTraP2 interpolated the bands from 4914 irreducible k-points. The sums over the Fermi surface are at 300 K, without spin–orbit coupling. The plasma frequency is Drude's, unscreened. All electrons are taken to have one mean free path λ, which isn't calculated. Correlations that make electrons heavier are left out.", "These are the figures of the magnetic order that is given, and can change much with that order.", "The remaining notes are on the crystal's structure and ground state.", "r²SCAN can give a metal moments that are too large, or that the real one lacks, and can choose the wrong order."], "structure": {"cell": {"a": 3.539, "c": 14.16}, "sites": [["Mn", "1a", 0, 0, 0], ["Mn", "2g", 0, 0, 0.2508], ["Fe", "1b", 0, 0, 0.5], ["Ni", "1c", 0.5, 0.5, 0], ["Ni", "1d", 0.5, 0.5, 0.5], ["Ni", "2h", 0.5, 0.5, 0.2521], ["Ni", "4i", 0, 0.5, 0.1257], ["Ni", "4i", 0, 0.5, 0.3782]], "relaxed_in": "r²SCAN", "starting_structure": "a calculated one from the Alexandria database"}, "values": {"plasma_frequency_eV": 5.28, "rms_fermi_velocity_1e5_m_per_s": 5.3, "resistivity_times_mean_free_path_1e-16_ohm_m2": 11.3, "lowest_plasma_frequency_eV": 5.13, "highest_plasma_frequency_eV": 5.35, "resistivity_times_mean_free_path_along_best_axis_1e-16_ohm_m2": 10.6, "resistivity_times_mean_free_path_along_worst_axis_1e-16_ohm_m2": 12.9, "spin_polarisation_of_current_percent": 59}, "ground_state": {"method": "r²SCAN", "program": "dft", "energy_above_hull_meV_per_atom": 0, "magnetic_order": "ferromagnetic"}, "notes_on_the_results": {"notes": ["The plasma frequency is 5.35 eV in the ab plane and 5.13 along c, with a root mean square of 5.28.", "The resistivity times λ is 10.6 × 10⁻¹⁶ Ω m² in the ab plane and 12.9 along c, with a harmonic mean of 11.3.", "The mean plasma frequency is 4.72 eV for the majority spin and 2.38 eV for the minority spin, which add in squares. In these sums the two spins have 0.15 and 0.27 states per eV and atom, with root-mean-square velocities of 7.94 and 2.97 × 10⁵ m/s. With one relaxation time, the current's spin polarisation is 59%, in favour of the majority spin."]}, "run_times": {"this_property": ["r²SCAN single point with band energies, 47 runs (16 atoms, 1,176 k-points, spin-polarised): from 34 s (bands at 56 k-points) to 2.4 min (bands at 226 k-points) on 16 vCPUs, summing to 53 min.", "BoltzTraP2, band interpolation and Boltzmann transport, 5 runs (16 atoms, 27 bands): from 21 s (56 irreducible k-points) to 53 s (1,805 irreducible k-points) on 4 vCPUs (Intel Xeon), summing to 2.9 min.", "BoltzTraP2, band interpolation and Boltzmann transport (16 atoms, 27 bands, 4,914 irreducible k-points): 3.7 min on 32 vCPUs (AMD EPYC).", "Together these used 16 vCPU-hours."]}}